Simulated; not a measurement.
{"formula": "Li6AmO6", "space_group": "R-3m", "property": "relaxed structure and formation energy", "method": {"name": "r²SCAN", "program": "dft", "known_error": "On compounds of Pa to Cm in our tests, with or without rVV10, it missed over 50 measured formation enthalpies by 0.07 to 0.08 eV per atom and 147 volumes by 2.2% on average."}, "notes": ["DFT took every step of the relaxation. No distortion of lower symmetry was looked for, except any that an order of spins or orbitals brings, so the crystal may be unstable against one.", "The values with spin–orbit coupling rest on a further run, with no atom moved and the spins started along c. All the others leave it out. With Pa to Cm we haven't tested the coupling's effect on the formation energy against measurement, and it can differ much between functionals and between programs.", "The hull is built from a list of measured and predicted phases of these elements, in the same method. Most of those were relaxed by a learned potential and then loosely by DFT, which in a few left the potential's cell as it was.", "In our tests the cohesive energies of Th to Cm missed by up to 1 eV per atom.", "The density takes Am's mass number as 243.", "The formation energy is relative to bcc Li, distorted double hcp Am (antiferromagnetic in r²SCAN, unlike the real metal) and O₂ molecules.", "Our list of phases has no other structure of this formula, so none was compared.", "Nearly all the compounds of Am from which the hull is built are copies of like elements' compounds, so a missing competing phase is likelier than usual.", "A partly filled 5f shell has several states in r²SCAN, and a calculation can end in one that is up to 0.1 eV per atom above the lowest, with another gap and another ranking of the magnetic orders. In our tests against measurement, r²SCAN bound trivalent americium too weakly, by about 0.8 eV for each Am atom, and tetravalent by 0.4. So it can make americium divalent where it really isn't.", "The moments on americium are the spins alone, without the orbital moment, which opposes the spin and is usually as large or larger. The real moments on americium, and their order, may be quite different, or they may vanish.", "Americium has no stable isotope, so this crystal is radioactive.", "Its gap is called direct or indirect in the zone of the magnetic cell, which is twice as large as the crystal's primitive cell and folds its bands. r²SCAN puts the filled 5f levels of americium too high and the empty ones too low, so the real gap may be much wider than r²SCAN's, as it was by 1.5 to 2 eV in our tests of three dioxides.", "r²SCAN can choose the wrong magnetic order, or give one to a crystal that really has none."], "caution": "Some of these results are doubtful; see the notes after them.", "values": {"formation_energy_eV_per_atom": -2.167, "energy_above_hull_meV_per_atom": 4, "cohesive_energy_eV_per_atom": 4.38, "band_gap_eV": 0.65, "gap_is_direct": true, "least_direct_gap_eV": 0.65, "density_g_per_cm3": 4.33, "volume_Å3_per_atom": 11.24, "magnetic_order": "antiferromagnetic", "kind_of_order_is_decided_in_this_method": false, "net_moment_μB_per_formula_unit": 0.0, "formation_energy_with_spin_orbit_eV_per_atom": -2.234, "band_gap_with_spin_orbit_eV": 0.56, "dimensions_of_bonding": 3, "is_polar": false, "nearest_neighbours_Å": {"Li–O": 1.94, "Am–O": 2.08}, "neighbours": {"Li": "4 O (2 at 1.94 and 2 at 1.97 Å) [LiO₄, with angles of 90, 102 and 133°]", "Am": "6 O at 2.08 Å [AmO₆ octahedron, angles 84 to 96°]", "O": "4 Li (2 at 1.94 and 2 at 1.97 Å) and 1 Am at 2.08 Å"}, "shortest_distances_of_other_pairs_Å": {"Li–Li": 2.45, "Li–Am": 2.93}, "lowest_mixture_of_other_formulas": [{"formula": "Li4AmO5", "space_group": "I4/m", "share_of_atoms": 0.769, "formation_energy_eV_per_atom": -2.227, "structure_is_by_analogy": true}, {"formula": "Li2O", "space_group": "Fm-3m", "share_of_atoms": 0.231, "formation_energy_eV_per_atom": -1.982, "structure_is_from": "the Materials Project"}], "energy_above_that_mixture_meV_per_atom": 4}, "structure": {"cell": {"a": 8.312, "c": 7.327}, "sites": [["Li", "18f", 0.3528, 0, 0], ["Am", "3a", 0, 0, 0], ["O", "18h", 0.1234, 0.8766, 0.1465]], "relaxed_in": "r²SCAN", "before_relaxation": {"source": "a guess, made by putting other elements into another crystal's structure, with its cell estimated from like compounds, by learned potentials and a fit to DFT's volumes", "left_out_as_compressed": true, "compared_with": "the relaxed cell, which is over 3% larger"}}, "notes_on_the_results": {"notes": ["Through its 4 O, Li shares edges with 3 Li and 1 Am, and corners with 6 Li (Li–O–Li 96 to 137°) and 2 Am. Through its 6 O, Am shares edges with 6 Li, and corners with 12 Li.", "The relaxed crystal is itself among the listed phases, one built by analogy with a form of Li₆UO₆.", "The magnetic order is undecided, since the lowest states are too close to rank with confidence.", "A distortion to a lower symmetry strains the crystal by up to 0.4% and shifts atoms by up to 0.01 Å, which is averaged out in the structure that is given.", "Spin–orbit coupling changes the gap by at most a third, and on average narrows the direct gaps by under a third of the least one, so the bands are taken not to be inverted by it."]}, "run_times": {"relaxation_and_ground_state": ["r²SCAN single point, 10 runs (spin-polarised): from 16 s (13 atoms, 100 k-points, light settings) to 79 s (26 atoms, 72 k-points, light settings) on 4 vCPUs, summing to 5.7 min.", "r²SCAN single point, 25 runs (spin-polarised): from 8 s (13 atoms, 84 k-points, light settings) to 5.1 min (52 atoms, 36 k-points, light settings) on 16 vCPUs, summing to 24 min.", "r²SCAN relaxation, 5 runs (spin-polarised): from 23 s (13 atoms, 7×7×7 k-mesh, 6 steps) to 94 s (26 atoms, 72 k-points, 7 steps) on 16 vCPUs, summing to 4.9 min.", "r²SCAN single point with band energies, 3 runs (26 atoms, spin-polarised): from 16 s (147 k-points, bands at 23 k-points) to 34 s (45 k-points, bands at 10 k-points) on 16 vCPUs, summing to 74 s.", "r²SCAN+SOC single point with band energies, 2 runs (26 atoms, 45 k-points): 3.5 min (bands at 10 k-points) and 9.2 min (with a search for the band edges over many further k-points) on 16 vCPUs (AMD EPYC).", "Together these used 12 vCPU-hours."]}}